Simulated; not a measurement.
{"formula": "Li6NpO6", "space_group": "R-3m", "property": "orbital make-up of the electronic states", "method": {"name": "r²SCAN+U (U = 1 eV on Np), with Löwdin's projections of the states", "program": "dft", "known_error": "We haven't tested it with a U on an f shell, and without a U another choice of orbitals often changes a share by 10 to 60% of itself, and typically moves a centre by 0.1 eV, or by 0.3 for an early metal's d and 0.7 for a metal's p."}, "notes": ["The DFT code projects the states on free atoms' orbitals, made orthogonal by Löwdin's method, and our own script averages over energy, so counts and shares are approximate.", "A shell's centre is the mean energy of the middle 80% of its filled states, over all its element's atoms, and its marks are the means around their 10% and 90% points. Its count includes its share of the bonds, so a formally empty shell has one too.", "What a shell has below the lowest energy that is counted, as in the 2s bands of N, O and F, is left out, so its count can be short.", "Energies are from the valence-band top, and states are counted down to −12 eV. A shell may have gaps between its marks, so its centre is a mean and needn't be a level. Weight in a distant band can pull a mark far out, and the centre too.", "The U lowers the filled states of the shell that it acts on and raises the empty ones, so these figures depend on its size.", "In reality the 5f states of Np are much changed by spin–orbit coupling and by correlation, which are left out, so their figures are only a rough guide.", "The shares of the highest filled and the lowest empty state are means over any states that are degenerate with them. Those within 0.3 eV can differ, since a flatter band nearby can outweigh that state.", "The rest of the states lies in shells that aren't named, such as most elements' outer s, or in no orbital, as between the atoms. Most metals' empty p shells aren't projected on, so their neighbours' counts and shares take in part of that weight.", "The d shell of Np is wide enough to take in part of the neighbours' states, so its weight in the filled states can be too high.", "The remaining notes are on the crystal's structure and ground state.", "The ground state's moments on neptunium are the spins alone, without the orbital moments that spin–orbit coupling brings. The real moments on neptunium, and their order, may be quite different, or they may vanish.", "With spin–orbit coupling a gap in r²SCAN+U is usually too narrow, so it needn't be nearer the real one than the gap without.", "r²SCAN+U can choose the wrong magnetic order, or give one to a crystal that really has none."], "caution": "The crystal's structure or ground state is in some doubt; see the notes after the results.", "values": {"filled_shells": {"Np 6d": {"electrons_per_atom": 1.8, "centre_eV": -3.02, "lower_mark_eV": -3.5, "upper_mark_eV": -2.3}, "Np 5f": {"electrons_per_atom": 3.5, "centre_eV": -1.18, "lower_mark_eV": -2.4, "upper_mark_eV": 0.0}, "O 2p": {"electrons_per_atom": 5.0, "centre_eV": -1.79, "lower_mark_eV": -3.2, "upper_mark_eV": -0.5}}, "shares_within_0.3_eV_of_the_valence_band_top_percent": {"O 2p": 54, "Np 5f": 41, "the rest": 5}, "shares_within_0.3_eV_of_the_conduction_band_bottom_percent": {"Np 5f": 87, "O 2p": 12, "the rest": 2}, "shares_of_the_highest_filled_state_percent": {"Np 5f": 77, "O 2p": 21, "the rest": 2}, "shares_of_the_lowest_empty_state_percent": {"Np 5f": 85, "O 2p": 11, "the rest": 3}}, "structure": {"cell": {"a": 8.319, "c": 7.353}, "sites": [["Li", "18f", 0.354, 0, 0], ["Np", "3a", 0, 0, 0], ["O", "18h", 0.1232, 0.8768, 0.1464]], "relaxed_in": "r²SCAN+U (U = 1 eV on Np)", "starting_structure": "a calculated one, made by putting other elements into a structure from the Materials Project or the Crystallography Open Database and relaxing it with the learned potential PET-OMat"}, "ground_state": {"method": "r²SCAN+U", "program": "dft", "energy_above_hull_meV_per_atom": 0, "magnetic_order": "antiferromagnetic", "kind_of_order_is_decided_in_this_method": false}, "notes_on_the_results": {"notes": ["The remaining notes are on the crystal's structure and ground state.", "The magnetic order is undecided, since the lowest states are too close to rank with confidence.", "The gap depends on the order: in r²SCAN+U and on the same k-points, another state, with a net moment of 1.0 μB per formula unit, has a gap that is 0.10 eV narrower.", "The electrons with a U may settle in several states, and this is the lowest that a search found in this cell."]}, "run_times": {"this_property": ["r²SCAN+U single point with density of states (26 atoms, 4×4×4 k-mesh, 9×9×9 k-mesh for the density of states, spin-polarised): 48 s on 16 vCPUs (Intel Xeon)."]}}